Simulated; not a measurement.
{"title": "On β-ZrF₄(-111), one Zr atom takes 2 C₂H₅ in exchange for the surface's halide", "sort": "ligand exchange", "process": "A model of a step in thermal atomic layer etching. Materials and reagents are varied systematically, so this pair needn't be a known or workable etch.", "surface": "β-ZrF₄(-111). The reacting atom is one of the top Zr atoms, chosen for its low coordination. It starts with 6 F as neighbours, of which 1 F is terminal.", "notation": "Each energy is that of its equation's right side less the left, so it's negative where energy is released. What isn't in square brackets is a gas.", "series": [{"series": "On fluorides and fluorinated surfaces, a metal atom takes 2 C₂H₅ in exchange for the surface's halide", "what_changes": "the surface", "here": "β-ZrF₄(-111)"}, {"series": "On surfaces of ZrF₄, a metal atom takes 2 C₂H₅ in exchange for the surface's halide", "what_changes": "the face or the site", "here": "β-ZrF₄(-111)"}, {"series": "On β-ZrF₄(-111), one Zr atom takes 2 of an anionic ligand in exchange for the surface's halide", "what_changes": "the ligand", "here": "C₂H₅"}, {"series": "On β-ZrF₄(-111), one Zr atom takes one C₂H₅ after another", "what_changes": "their number", "here": 2}], "method": {"slab": "The slab was cut from the crystal, at r²SCAN+rVV10's lattice, as a stoichiometric and nonpolar one whose ending the learned potential PET-MAD chose. Both its sides were relaxed in r²SCAN+rVV10 before its lowest atoms were held. For this record DFT relaxed all but the 40 held atoms of the slab's 135 (Zr₂₇F₁₀₈), in a periodic cell of 12.59 by 15.35 Å at 112° (1.80 nm²) that is 30 Å high.", "dft": "Plane-wave PAW DFT in our DFT code, with a cutoff of 570 eV (around which the plane waves fade out), the Γ point alone, Gaussian smearing of 0.02 eV and a dipole correction. Each gas is one molecule in a box, at the same cutoff. Structures were converged on r²SCAN+rVV10's own forces, to 0.03 eV/Å unless a doubt says otherwise, by our optimiser, in which a learned potential only chooses the next point. Each energy is then a single point with a search for lower electronic states, magnetic ones included. The values in HSE06-D3(BJ), rev-vdW-DF2, RPBE and ωB97M-V are such single points on r²SCAN+rVV10's structures, and not those methods' own minima or saddles. RPBE has no dispersion term, so can put a state that dispersion binds, as it does a large adsorbed molecule, far too high.", "search": "Each changed surface was searched with the potential PET-MAD-S 1.6, learned from r²SCAN without spin, with D3(BJ) added, in 144 to 480 relaxations from random starts, short hot dynamics, ligands placed anew and hops of anions. Only forms in which every ligand is whole and bonded to the reacting atom, and no other metal atom has moved by over 1.6 Å, were counted. Those counts include a deeper search, from new starts and with more moves of anions, for the surface with 2 C₂H₅ on its Zr atom and 2 F fewer and the surface without its Zr atom and 4 F. The vacancy was also searched without the limit on moves, which gained 0.1 eV at most. More starts were then made from these states' forms and their relatives' (with other ligands, or more or fewer, on this slab or a like one), and most were first relaxed and ranked with a second learned potential. Such a start led DFT to the given form of [the surface with 2 C₂H₅ on its Zr atom and 2 F fewer]. This record's counts and times leave out that ranking, and the starts that weren't kept. Molecules' shapes and spins were searched with the learned potential OrbMol-v2. DFT relaxed the lowest one or few of each, and its own lowest is given. A lower form may exist.", "crystal": "The bulk crystal is ZrF₄ in the space group C2/c, relaxed in r²SCAN+rVV10, with a 3×3×4 mesh of k-points."}, "known_errors": ["This sort missed our check against the temperatures at which chlorosilanes and TiCl₄ begin to etch fluoride powders, which tests only an order. Over 17 cases, the energy of an atom's whole removal from one flat face in r²SCAN+rVV10 put 28 of 38 like pairs (74%) in the measured order, where the mark was 75% and chance gives 50%. Those cases rest on seven slabs, and no other ligand or sort of surface was tested.", "A search with twice the effort and another seed led DFT to a form of one of the changed surfaces over 0.1 eV lower in 11 of 46 repeated cases (by up to 1.33 eV). Those repeats were made without any deeper search. On halides, slabs with 1.5 to 2.1 times the atoms changed 12 cases' energies by 0.076 eV on average (2.1% of their mean size), and by at most 0.22. VASP, on the same structures and where it found the same total moments, changed 26 cases' energies by 0.035 eV on average (1.3% of their mean size), and by at most 0.18. A finer k-mesh changed 24 cases' energies by 0.007 eV on average (0.2% of their mean size), and by at most 0.08.", "With two or more ligands on the atom, one search alone can miss a far lower form. ", "Molecules and crystals passed our check of the changes between like cases, against measured or tabulated enthalpies, which include the vibrations that these energies lack. r²SCAN+rVV10's mean errors, with their shares of the enthalpies' mean size, were 0.17 eV (5%) for 19 sublimations of halides, 0.10 eV (9%) for 13 gaseous dimers and adducts, 0.31 eV (33%) for 9 gas reactions that each exchange two to four F for Cl (half of it from InF₃ alone) and 0.33 eV (35%) for 4 reactions that form gaseous acetylacetonates. In the first two groups its values mostly lie above the enthalpies. On r²SCAN+rVV10's structures the four shares were 4, 8, 50 and 52% in HSE06-D3(BJ); 11, 10, 39 and 46% in rev-vdW-DF2; 43, 42, 41 and 53% in RPBE; 4, 5, 35 and 24% in ωB97M-V.", "Energies are electronic ones, extrapolated to no smearing, with no zero-point, thermal or entropy terms and no spin–orbit coupling. They hold for this slab and coverage, and the slab's size wasn't varied for this case.", "These are differences between minima. No barrier was calculated, nor any decomposition of the ligands, and each gas is the one written molecule, though some would condense or form larger ones."], "values": [{"quantity": "energy to take up the last ligand from its acid", "definition": "[the surface with 1 C₂H₅ on its Zr atom and 1 F fewer] + C₂H₆ → [the surface with 2 C₂H₅ on its Zr atom and 2 F fewer] + HF", "eV": {"r²SCAN+rVV10": 2.78, "HSE06-D3(BJ)": 2.53, "rev-vdW-DF2": 2.69, "RPBE": 2.99, "ωB97M-V": 2.81}, "agreement": "The 4 methods with dispersion agree on the sign, and span 0.28 eV, or 10% of r²SCAN+rVV10's value. RPBE, without dispersion, has the same sign as r²SCAN+rVV10."}, {"quantity": "energy for the atom to leave with its ligands", "definition": "[the surface with 2 C₂H₅ on its Zr atom and 2 F fewer] → [the surface without its Zr atom and 4 F] + ZrF₂(C₂H₅)₂", "eV": {"r²SCAN+rVV10": 2.57, "HSE06-D3(BJ)": 2.4, "rev-vdW-DF2": 1.88, "RPBE": -0.01, "ωB97M-V": 2.5}, "agreement": "The 4 methods with dispersion agree on the sign, and span 0.69 eV, or 27% of r²SCAN+rVV10's value."}, {"quantity": "energy for the atom to leave as its plain halide", "definition": "[the starting surface] → [the surface without its Zr atom and 4 F] + ZrF₄", "eV": {"r²SCAN+rVV10": 2.75, "HSE06-D3(BJ)": 2.41, "rev-vdW-DF2": 2.02, "RPBE": 0.52, "ωB97M-V": 2.74}, "agreement": "The 4 methods with dispersion agree on the sign, and span 0.73 eV, or 27% of r²SCAN+rVV10's value. RPBE, without dispersion, has the same sign as r²SCAN+rVV10."}, {"quantity": "energy of the whole removal from this site", "definition": "[the starting surface] + 2 C₂H₆ → [the surface without its Zr atom and 4 F] + ZrF₂(C₂H₅)₂ + 2 HF", "eV": {"r²SCAN+rVV10": 7.72, "HSE06-D3(BJ)": 7.21, "rev-vdW-DF2": 6.92, "RPBE": 5.62, "ωB97M-V": 7.67}, "agreement": "The 4 methods with dispersion agree on the sign, and span 0.80 eV, or 10% of r²SCAN+rVV10's value. RPBE, without dispersion, has the same sign as r²SCAN+rVV10."}, {"quantity": "energy of the whole removal from the bulk crystal", "definition": "[one Zr atom's share of the bulk crystal] + 2 C₂H₆ → ZrF₂(C₂H₅)₂ + 2 HF", "eV": {"r²SCAN+rVV10": 7.56, "HSE06-D3(BJ)": 7.08, "rev-vdW-DF2": 6.79, "RPBE": 5.47, "ωB97M-V": 7.55}, "agreement": "The 4 methods with dispersion agree on the sign, and span 0.77 eV, or 10% of r²SCAN+rVV10's value. RPBE, without dispersion, has the same sign as r²SCAN+rVV10."}, {"quantity": "energy to take up the last ligand from another reagent", "definition": "[the surface with 1 C₂H₅ on its Zr atom and 1 F fewer] + Zn(C₂H₅)₂ → [the surface with 2 C₂H₅ on its Zr atom and 2 F fewer] + ZnF(C₂H₅)", "eV": {"r²SCAN+rVV10": 1.47, "HSE06-D3(BJ)": 1.31, "rev-vdW-DF2": 1.42, "RPBE": 1.71, "ωB97M-V": 1.55}, "agreement": "The 4 methods with dispersion agree on the sign, and span 0.24 eV, or 16% of r²SCAN+rVV10's value. RPBE, without dispersion, has the same sign as r²SCAN+rVV10."}, {"quantity": "energy of the whole removal from this site by that reagent", "definition": "[the starting surface] + 2 Zn(C₂H₅)₂ → [the surface without its Zr atom and 4 F] + ZrF₂(C₂H₅)₂ + 2 ZnF(C₂H₅)", "eV": {"r²SCAN+rVV10": 5.08, "HSE06-D3(BJ)": 4.77, "rev-vdW-DF2": 4.39, "RPBE": 3.05, "ωB97M-V": 5.15}, "agreement": "The 4 methods with dispersion agree on the sign, and span 0.76 eV, or 15% of r²SCAN+rVV10's value. RPBE, without dispersion, has the same sign as r²SCAN+rVV10."}], "notes": ["In the search for the surface with 1 C₂H₅ on its Zr atom and 1 F fewer, the learned potential met a form 0.76 eV below its own lowest, in which a ligand broke up or bonded to another atom than a metal's, and which DFT didn't calculate. That potential is unreliable where electrons pass to such a metal: it put a hydride on ZrF₄ 2.2 eV lower with its H moved to an F, which in r²SCAN+rVV10 is 2.7 eV higher.", "In the search for the surface with 2 C₂H₅ on its Zr atom and 2 F fewer, the learned potential met a form 2.65 eV below the given one, in which a ligand broke up or bonded to another atom than a metal's, and which DFT didn't calculate. That potential is unreliable where electrons pass to such a metal: it put a hydride on ZrF₄ 2.2 eV lower with its H moved to an F, which in r²SCAN+rVV10 is 2.7 eV higher.", "With 2 C₂H₅, a form with a ligand on a neighbouring atom may lie lower."], "states": {"about": "All of these are r²SCAN+rVV10's, unless a key names another method. An atom's number is its place in the cell, and a bonded neighbour is any atom within about 1.3 times the sum of the covalent radii. A slab's gap and edges are those of the whole thin slab at its k-points, surface states and underside included, so they aren't the material's own. Where a molecule has no bound empty level, its LUMO is a state of its box. The dipole is the whole cell's, and is positive where its positive end is on top. Numbers differ from state to state. Positions are those of the reacting atom, its ligands and their bonded neighbours, or of the atoms around a vacancy, with the vacuum along +z.", "each": [{"state": "the starting surface", "formula": "Zr₂₇F₁₀₈", "bonded_neighbours_Å": {"Zr17": "F112 1.88, F49 1.99, F70 2.06, F61 2.09, F73 2.10, F77 2.11"}, "bonds_that_tie_it_to_the_surface_Å": {"Zr17": [1.99, 2.06, 2.09, 2.1, 2.11]}, "bader_charges_e": {"Zr17": 2.89}, "gap_eV": {"r²SCAN+rVV10": 5.53, "HSE06-D3(BJ)": 7.02}, "band_edges_from_the_vacuum_eV": {"r²SCAN+rVV10": {"highest_filled": -10.1, "lowest_empty": -4.57}, "HSE06-D3(BJ)": {"highest_filled": -11.23, "lowest_empty": -4.21}}, "dipole_e_Å": 0.5, "positions_Å": "Zr17 1.14 2.70 14.74; F49 -0.49 1.56 14.67; F61 -0.09 4.36 14.44; F70 2.49 1.14 14.52; F73 2.74 4.02 14.41; F77 0.91 2.79 12.64; F112 1.22 2.90 16.60"}, {"state": "the surface with 1 C₂H₅ on its Zr atom and 1 F fewer", "formula": "Zr₂₇C₂H₅F₁₀₇", "other_starts_relaxed_by_dft_lie_higher_by_eV": [0.09, 0.51, 0.65], "bonded_neighbours_Å": {"Zr17": "F111 2.00, F72 2.11, F69 2.12, F76 2.12, F60 2.18, C135 2.17, C136 2.61, H140 2.29"}, "bonds_that_tie_it_to_the_surface_Å": {"Zr17": [2.0, 2.11, 2.12, 2.12, 2.18]}, "ligands'_bonds_to_metal_atoms_Å": ["C₂H₅: C135–Zr17 2.17, C136–Zr17 2.61"], "rise_from_its_starting_place_Å": -0.01, "bader_charges_e": {"Zr17": 2.65, "C135": -0.39, "sum over the ligands": -0.33}, "gap_eV": {"r²SCAN+rVV10": 2.91, "HSE06-D3(BJ)": 3.93}, "dipole_e_Å": 1.06}, {"state": "the surface with 2 C₂H₅ on its Zr atom and 2 F fewer", "formula": "Zr₂₇C₄H₁₀F₁₀₆", "other_starts_relaxed_by_dft_lie_higher_by_eV": [0.22, 0.28, 0.3, 0.35], "bonded_neighbours_Å": {"Zr17": "C134 2.13, C141 2.20, C142 2.62, F72 2.16, F76 2.16, F60 2.19, F69 2.26, H146 2.22, H137 2.37"}, "bonds_that_tie_it_to_the_surface_Å": {"Zr17": [2.16, 2.16, 2.19, 2.26]}, "ligands'_bonds_to_metal_atoms_Å": ["C₂H₅: C134–Zr17 2.13", "C₂H₅: C141–Zr17 2.20, C142–Zr17 2.62, H146–Zr17 2.22"], "rise_from_its_starting_place_Å": 0.14, "bader_charges_e": {"Zr17": 2.42, "C134": -0.43, "C141": -0.36, "sum over the ligands": -0.74}, "gap_eV": {"r²SCAN+rVV10": 2.14, "HSE06-D3(BJ)": 3.1}, "band_edges_from_the_vacuum_eV": {"r²SCAN+rVV10": {"highest_filled": -6.26, "lowest_empty": -4.12}, "HSE06-D3(BJ)": {"highest_filled": -6.86, "lowest_empty": -3.76}}, "dipole_e_Å": 0.93, "positions_Å": "Zr17 1.33 2.91 14.88; F60 -0.21 4.38 14.38; F69 2.72 1.15 14.58; F72 3.15 4.02 14.50; F76 0.83 2.74 12.78; C134 0.11 1.47 15.86; C135 0.12 0.48 16.99; H136 -0.74 2.18 15.94; H137 0.00 0.95 14.88; H138 0.23 0.99 17.95; H139 -0.79 -0.12 17.05; H140 0.96 -0.22 16.88; C141 1.28 4.12 16.71; C142 2.41 3.27 17.24; H143 0.36 4.05 17.28; H144 1.56 5.17 16.56; H145 3.34 3.82 17.36; H146 2.70 2.42 16.56; H147 2.17 2.74 18.16"}, {"state": "C₂H₆", "formula": "C₂H₆", "bonded_neighbours_Å": {"H1": "C2 1.09"}, "bader_charges_e": {"H1": -0.02, "C2": 0.06}}, {"state": "HF", "formula": "HF", "bonded_neighbours_Å": {"H1": "F2 0.92"}, "bader_charges_e": {"H1": 0.72, "F2": -0.72}}, {"state": "the surface without its Zr atom and 4 F", "formula": "Zr₂₆F₁₀₄", "other_starts_relaxed_by_dft_lie_higher_by_eV": [0.15, 0.15, 0.18, 0.33], "bonded_neighbours_Å": {"F58": "Zr11 1.89", "F73": "Zr9 2.07, Zr12 2.27", "F67": "Zr14 1.88", "F107": "Zr10 1.88", "Zr11": "F58 1.89, F71 2.02, F105 2.02, F70 2.05, F44 2.08, F59 2.09", "Zr10": "F107 1.88, F55 2.07, F75 2.08, F56 2.09, F57 2.11, F52 2.13, F110 2.28", "Zr5": "F113 1.87, F95 1.99, F102 2.05, F40 2.07, F38 2.07, F94 2.14", "Zr12": "8 F at 2.07 to 2.27"}, "gap_eV": {"r²SCAN+rVV10": 5.57, "HSE06-D3(BJ)": 7.06}, "dipole_e_Å": 0.59, "positions_Å": "Zr5 -2.68 0.66 13.76; Zr10 4.08 5.87 13.94; Zr11 -1.80 5.21 13.11; Zr12 3.36 3.15 10.77; F58 -1.34 3.99 14.48; F67 3.82 1.12 14.95; F73 1.38 3.25 11.87; F107 3.25 5.22 15.50"}, {"state": "ZrF₂(C₂H₅)₂", "formula": "ZrC₄H₁₀F₂", "other_starts_relaxed_by_dft_lie_higher_by_eV": [0.01], "bonded_neighbours_Å": {"Zr1": "F2 1.91, F3 1.91, C4 2.21, C11 2.22, C5 2.73, C12 2.89"}, "bader_charges_e": {"Zr1": 2.42, "F2": -0.71, "F3": -0.71, "C4": -0.44, "C11": -0.44}, "homo_lumo_gap_eV": {"r²SCAN+rVV10": 4.39, "HSE06-D3(BJ)": 5.4}, "positions_Å": "Zr1 8.01 10.14 8.03; F2 7.11 11.75 8.52; F3 7.89 9.77 6.16; C4 10.10 10.39 8.71; C5 9.66 10.47 10.18; H6 10.66 11.27 8.40; H7 10.70 9.50 8.51; H8 9.57 11.50 10.52; H9 10.33 9.94 10.87; H10 8.67 10.00 10.38; C11 7.13 8.31 8.94; C12 8.34 7.37 8.82; H13 6.75 8.36 9.96; H14 6.31 7.97 8.30; H15 9.08 7.56 9.60; H16 8.06 6.32 8.89; H17 8.86 7.47 7.86"}, {"state": "ZrF₄", "formula": "ZrF₄", "bonded_neighbours_Å": {"Zr1": "F5 1.90, F3 1.90, F2 1.90, F4 1.90"}, "bader_charges_e": {"Zr1": 2.75, "F5": -0.69}}, {"state": "Zn(C₂H₅)₂", "formula": "ZnC₄H₁₀", "bonded_neighbours_Å": {"Zn1": "C2 1.93, C9 1.93"}, "bader_charges_e": {"Zn1": 0.78, "C9": -0.31}}, {"state": "ZnF(C₂H₅)", "formula": "ZnC₂H₅F", "bonded_neighbours_Å": {"Zn1": "F2 1.74, C3 1.90"}, "bader_charges_e": {"Zn1": 0.99, "F2": -0.72, "C3": -0.27}}]}, "run_times": ["r²SCAN+rVV10 relaxation in our DFT code, with the learned potential PET-MAD choosing the steps, 20 runs (130 to 147 atoms): 48 to 272 s each on 16 vCPUs (AMD EPYC, AMD EPYC 9755, Intel Xeon).", "r²SCAN+rVV10 single point in our DFT code, with a search for lower electronic states, 20 runs (130 to 147 atoms): 89 to 345 s each on 16 vCPUs (AMD EPYC, AMD EPYC 9755, Intel Xeon 6975P-C).", "search for low forms with the learned potential PET-MAD and D3(BJ), 7 runs (130 to 147 atoms): 1,907 to 4,625 s each on 16 vCPUs (AMD EPYC, Intel Xeon).", "search for low forms with the learned potential PET-MAD and D3(BJ) (135 atoms): 2,997 s on 32 vCPUs (AMD EPYC).", "rev-vdW-DF2 single point in our DFT code, with a search for lower electronic states, 5 runs (130 to 147 atoms): 48 to 172 s each on 16 vCPUs (AMD EPYC, AMD EPYC 9755).", "RPBE single point in our DFT code, with a search for lower electronic states, 5 runs (130 to 147 atoms): 39 to 124 s each on 16 vCPUs (AMD EPYC, AMD EPYC 9755).", "HSE06-D3(BJ) single point in our DFT code, with a search for lower electronic states, 4 runs (130 to 141 atoms): 20 to 27 s each on one H200.", "ωB97M-V single point in our DFT code, with a search for lower electronic states, 2 runs (135 to 147 atoms): 58 to 65 s each on one H100.", "ωB97M-V single point in our DFT code, with a search for lower electronic states, 3 runs (130 to 141 atoms): 57 to 85 s each on one H200.", "HSE06-D3(BJ) single point in our DFT code, with a search for lower electronic states (147 atoms): 31 s on one H100.", "search for a molecule's low forms with the learned potential OrbMol-v2, 6 runs (2 to 17 atoms): 11 to 90 s each on 8 vCPUs (AMD EPYC, Intel Xeon).", "r²SCAN+rVV10 relaxation of a molecule in our DFT code, with the learned potential OrbMol-v2 choosing the steps, 7 runs (2 to 17 atoms): 12 to 201 s each on 16 vCPUs (AMD EPYC, Intel Xeon).", "r²SCAN+rVV10 single point of a molecule in our DFT code, with a search for lower electronic states, 7 runs (2 to 17 atoms): 32 to 139 s each on 8 vCPUs (AMD EPYC, Intel Xeon).", "rev-vdW-DF2 single point of a molecule in our DFT code, with a search for lower electronic states, 6 runs (2 to 17 atoms): 18 to 72 s each on 8 vCPUs (AMD EPYC, Intel Xeon).", "RPBE single point of a molecule in our DFT code, with a search for lower electronic states, 6 runs (2 to 17 atoms): 9 to 41 s each on 8 vCPUs (AMD EPYC, Intel Xeon).", "HSE06-D3(BJ) single point of a molecule in our DFT code, with a search for lower electronic states, 2 runs (2 to 8 atoms): 19 to 24 s each on 8 vCPUs (AMD EPYC).", "ωB97M-V single point of a molecule in our DFT code, with a search for lower electronic states, 2 runs (2 to 8 atoms): 65 to 66 s each on 8 vCPUs (AMD EPYC).", "HSE06-D3(BJ) single point of a molecule in our DFT code, with a search for lower electronic states (17 atoms): 41 s on 16 vCPUs (AMD EPYC).", "ωB97M-V single point of a molecule in our DFT code, with a search for lower electronic states (17 atoms): 237 s on 16 vCPUs (Intel Xeon).", "HSE06-D3(BJ) single point of a molecule in our DFT code, with a search for lower electronic states, 3 runs (5 to 15 atoms): 10 to 13 s each on one H200.", "ωB97M-V single point of a molecule in our DFT code, with a search for lower electronic states, 3 runs (5 to 15 atoms): 14 to 20 s each on one H200.", "r²SCAN+rVV10 single point of the bulk crystal in our DFT code, with a search for lower electronic states (30 atoms): 18 s on 16 vCPUs (AMD EPYC).", "rev-vdW-DF2 single point of the bulk crystal in our DFT code, with a search for lower electronic states (30 atoms): 11 s on 16 vCPUs (AMD EPYC).", "RPBE single point of the bulk crystal in our DFT code, with a search for lower electronic states (30 atoms): 10 s on 16 vCPUs (AMD EPYC).", "HSE06-D3(BJ) single point of the bulk crystal in our DFT code, with a search for lower electronic states (30 atoms): 23 s on one H200.", "ωB97M-V single point of the bulk crystal in our DFT code, with a search for lower electronic states (30 atoms): 36 s on one H200."]}